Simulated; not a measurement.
{"formula": "Pd2HfSn", "space_group": "Fm-3m", "property": "pair of antisites", "of": {"defect": "Hf and Pd on each other's sites", "charge": 0}, "method": {"name": "r²SCAN supercell, relaxed in a fixed cell", "program": "dft", "known_error": "It wasn't checked against measurement; in our tests larger cells changed it by up to 0.52 eV, and may change it by more where the two atoms aren't neighbours or leave their sites."}, "notes": ["Two nearby atoms of unlike elements, from among Hf, Pd and Sn, were exchanged in a supercell of 48 atoms that repeats every 9.3 Å, and all atoms were relaxed in the fixed cell.", "The values leave out spin–orbit coupling."], "structure": {"cell": {"a": 6.56}, "sites": [["Pd", "8c", 0.25, 0.25, 0.25], ["Hf", "4a", 0, 0, 0], ["Sn", "4b", 0.5, 0.5, 0.5]], "relaxed_in": "r²SCAN", "starting_structure": "a calculated one from the Materials Cloud three-dimensional crystals database, as copied in the data set Massive Atomic Diversity"}, "values": {"energy_to_exchange_two_nearby_atoms_eV": 1.73}, "ground_state": {"method": "r²SCAN", "program": "dft", "energy_above_hull_meV_per_atom": 59, "magnetic_order": "none"}, "notes_on_the_results": {"notes": ["The cheapest pair is Hf–Pd (2.84 Å), whose exchange takes 1.73 eV.", "The mean distance to the atoms that were nearest to each site goes from 2.84 to 2.90 Å with Pd on Hf's site (7 Pd and 1 Hf, which end at 2.76 to 2.97 Å) and from 2.84 to 2.98 Å with Hf on Pd's site (1 Pd, 3 Hf and 4 Sn, which end at 2.76 to 3.19 Å).", "The exchanged atoms' moments: Hf +0.3 μB, against +0.0 on its own site. Each is counted in a sphere whose size follows the atom's shortest bond, so part of a change can come from that. It has a moment of 1.18 μB.", "The final run's finer k-points lowered the swap's energy by 0.15 eV, which is included. One Sn lies 5.4 Å away, about as far as the supercell reaches, yet its bond to one Hf, which is 4.6 Å from the defect, goes from 3.29 to 3.53 Å. So the distortion may be that of the defect and its copies together, and a lone one's may differ. A learned potential (PET-OMat) gave DFT its first guesses. It finds the crystal itself ready to distort, which may be its own error, so it didn't look for other minima, and one may be lower. Also relaxed: Pd–Sn (2.84 Å), 0.11 eV higher; Hf–Sn (3.28 Å), 0.32 eV higher. Part of that comparison is only on the relaxation's coarser k-points."]}, "run_times": {"this_property": ["The learned potential PET-OMat, relaxations of a supercell with an antisite pair (48 atoms, 3 defect positions): 15 s on 16 vCPUs (Intel Xeon).", "r²SCAN relaxation in a fixed cell, 5 runs (48 atoms, 18 k-points): from 37 s (5 steps) to 2.6 min (spin-polarised, 4 steps) on 16 vCPUs (AMD EPYC), summing to 7.7 min.", "r²SCAN single point, 8 runs: from 26 s (4 atoms, 2,304 k-points) to 6.0 min (48 atoms, 192 k-points) on 16 vCPUs (AMD EPYC), summing to 18 min.", "r²SCAN single point (4 atoms, 6×6×6 k-mesh): 7 s on 4 vCPUs (AMD EPYC).", "r²SCAN single point (48 atoms, 192 k-points, spin-polarised): 9.4 min on 32 vCPUs (AMD EPYC).", "Together these used 12 vCPU-hours.", "Its runs, timed or not, include those on the perfect crystal."]}}